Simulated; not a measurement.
{"molecule": "EtCpH", "what": "The cross section and rate for the ionisation of 1-ethylcyclopentadiene by electrons, with its polarisability, in the gas", "formula": "C7H10", "smiles": "CCC1=CC=CC1", "about": "Each species is calculated as one molecule in vacuum, in its lowest form found. Molecules are chosen to fill series, and some have never been made.", "method": {"structure": "The lowest form found of the neutral, a singlet, from starts that the learned potential OrbMol-v2 proposed. It was relaxed in ωB97X-D3(BJ), in PySCF.", "cross_section": "The binary-encounter-Bethe (BEB) model of Kim and Rudd (Phys. Rev. A 50, 3954), a formula with no fitted constant, on the binding and kinetic energies of Hartree–Fock orbitals from PySCF 2.15.1. Those are in def2-TZVP. The level with the largest share (100%) of the orbital that ωB97X-D3(BJ)'s ion lacks is moved to ωB97M-V's vertical ionisation energy, as is any that lies above that, and the others keep Hartree–Fock's energies, which are often too deep. The rates depend strongly on those levels, so they're rougher than the peak. It's the total over all the ions that a collision gives, but leaves out excitation followed by autoionisation. Orbitals of like energies are listed together.", "on_G₀W₀'s_levels": "The same sum, on ωB97X-D3(BJ)'s orbitals in that basis, with their binding energies from PySCF's G₀W₀ (density-fitted, by analytic continuation), and with no level moved. Each estimates a band of the photoelectron spectrum, without spin–orbit coupling, though beyond about 20 eV a real band often breaks up into satellites. Levels that DFT puts deeper than 40 eV only keep DFT's energies, and are marked so. A level's make-up is Löwdin's, in the free atoms' orbitals.", "dipole_and_polarisability": "ωB97M-V without its VV10 term, in PySCF, with all electrons in x2c-TZVPPall and diffuse functions. The polarisability is the electronic part alone, from the dipole in small static fields."}, "checks_against_measurements": ["On 13 measured peak cross sections of main-group molecules (etchants, CO2 and halides of Si, Ga, Ge and Sn), BEB on Hartree–Fock's levels is off by a mean of 1.54 Å² (20.6%), and it misses the limits that were set beforehand (20% in values, 50% in their differences, and 85% of those with the right sign). Its mean signed error is -9.8%, and its largest is 3.71 Å². Its differences between related molecules are 38% off, and 10 of the 11 that are clearly not zero have the right sign. On those 13, BEB on G₀W₀'s levels is off by 22.7%, and misses the limits too. On 7 more (alcohols, oxides of nitrogen and C2H2), which are too few to judge, the two are off by 12.5% and 20.6%, or 16.1% and 19.5% with a rough value for SiMe4.", "The rates, and the cross sections away from the peak, aren't checked.", "On 240 measured photoelectron bands up to 20 eV, of 50 small closed-shell molecules with no metal (matched in order), G₀W₀ is off by a mean of 0.24 eV (1.6%) and at most 1.0 eV, which passes the limit of 3% that was set beforehand. On 58 measured first bands of closed shells, many with heavy atoms, G₀W₀ is off by a mean of 0.15 eV (1.3%) and at most 0.5 eV, which passes the limit of 3% that was set beforehand. Radicals' aren't checked.", "On 16 measured polarisabilities (of hydrides, halides, three metallocenes and OsO4), ωB97M-V is off by a mean of 0.31 Å³ (3.6%), which passes the limit of 6% that was set beforehand, as do its trends. Its mean signed error is -2.2%, and its largest is 0.93 Å³. Its differences between related molecules are 11% off, and 23 of the 23 that are clearly not zero have the right sign."], "vertical_ionisation_energy_eV": {"ωB97M-V": 8.01, "PBE0-D3(BJ)": 7.92, "r²SCAN-D4": 7.84, "B2GP-PLYP-D3(BJ)": 8.07, "CCSD(T)": 8.29}, "Hartree–Fock_orbitals_[binding_eV,kinetic_eV,electrons]": [[8.0, 30.0, 2, "moved to the ionisation energy"], [11.1, 26.6, 2], [12.8, 38.2, 2], [13.2, 34.7, 2], [13.4, 28.0, 2], [13.6, 35.1, 2], [14.3, 35.9, 2], [15.0, 33.7, 2], [15.6, 30.4, 2], [15.7, 25.0, 2], [16.8, 23.2, 2], [18.1, 30.0, 2], [19.2, 32.3, 2], [20.2, 35.3, 2], [23.0, 36.1, 2], [25.7, 40.0, 4], [28.4, 36.6, 2], [31.3, 37.9, 2], [305.4, 435.9, 14]], "BEB_cross_section_Å²": {"10 eV": 0.475, "12 eV": 1.03, "15 eV": 2.4, "20 eV": 5.79, "30 eV": 11.0, "50 eV": 15.5, "70 eV": 16.4, "100 eV": 16.0, "200 eV": 12.6, "500 eV": 7.38, "1000 eV": 4.46}, "its_peak": {"eV": 74, "Å²": 16.5}, "BEB_rate_coefficient_for_Maxwellian_electrons_m³_per_s": {"kT = 2 eV": {"value": 6e-16, "with_the_methods'_highest_and_lowest_ionisation_energies": [5.2e-16, 6.6e-16]}, "kT = 3 eV": {"value": 3.9e-15, "with_the_methods'_highest_and_lowest_ionisation_energies": [3.6e-15, 4.1e-15]}, "kT = 5 eV": {"value": 2.2e-14, "with_the_methods'_highest_and_lowest_ionisation_energies": [2.1e-14, 2.3e-14]}, "kT = 10 eV": {"value": 1.1e-13, "with_the_methods'_highest_and_lowest_ionisation_energies": [1.1e-13, 1.1e-13]}}, "on_G₀W₀'s_levels": {"G₀W₀_levels_[binding_eV,kinetic_eV,electrons,make-up]": [[8.2, 32.0, 2, "95% C 2p"], [10.7, 28.1, 2, "85% C 2p"], [11.8, 38.9, 2, "86% C 2p"], [12.3, 35.9, 2, "72% C 2p, 26% H 1s"], [12.6, 36.0, 2, "71% C 2p, 25% H 1s"], [12.7, 28.6, 2, "54% C 2p, 44% H 1s"], [13.2, 36.9, 2, "77% C 2p, 20% H 1s"], [13.8, 34.2, 2, "76% C 2p, 20% H 1s"], [14.5, 31.1, 2, "68% C 2p, 26% H 1s"], [14.7, 25.6, 2, "67% C 2p, 29% H 1s"], [15.6, 23.6, 2, "70% C 2p, 25% H 1s"], [16.5, 31.9, 2, "65% C 2p, 21% H 1s"], [17.3, 31.7, 2, "54% C 2p, 27% H 1s"], [18.1, 35.9, 2, "49% C 2p, 24% C 2s"], [20.5, 37.1, 2, "38% C 2s, 30% C 2p"], [22.3, 40.7, 4, "53% C 2s, 28% C 2p"], [24.6, 37.2, 2, "59% C 2s, 20% H 1s"], [26.5, 38.5, 2, "69% C 2s, 20% C 2p"], [279.4, 435.4, 14, "99% C 1s", "DFT's"]], "BEB_cross_section_Å²": {"10 eV": 0.388, "12 eV": 0.966, "15 eV": 2.85, "20 eV": 6.87, "30 eV": 12.8, "50 eV": 17.5, "70 eV": 18.4, "100 eV": 17.7, "200 eV": 13.9, "500 eV": 8.07, "1000 eV": 4.87}, "its_peak": {"eV": 72, "Å²": 18.4}, "BEB_rate_coefficient_for_Maxwellian_electrons_m³_per_s": {"kT = 2 eV": 6e-16, "kT = 3 eV": 4.2e-15, "kT = 5 eV": 2.6e-14, "kT = 10 eV": 1.3e-13}, "agreement": "Its first level, at 8.21 eV, is 2% above ωB97M-V's vertical ionisation energy. Its peak is 12% above that on Hartree–Fock's levels, and its rate at kT = 3 eV is 9% above theirs."}, "in_ωB97M-V": {"dipole_moment_D": 0.77, "mean_polarisability_Å³": 12.4}, "atoms_in_ωB97X-D3(BJ)_Å": "C 0.000 0.000 0.000; C 0.577 -0.585 1.286; C 1.943 -0.072 1.644; C 2.713 0.824 0.986; C 3.979 1.017 1.717; C 3.980 0.240 2.819; C 2.687 -0.527 2.877; H -0.094 1.095 0.070; H 0.646 -0.226 -0.863; H -0.999 -0.412 -0.209; H 0.621 -1.687 1.208; H -0.109 -0.383 2.129; H 2.453 1.335 0.057; H 4.780 1.690 1.402; H 4.776 0.161 3.562; H 2.115 -0.307 3.798; H 2.852 -1.620 2.869", "run_times": ["ωB97X-D3(BJ) relaxations of a neutral species, with its vibrations, and its single points in four functionals and with spin–orbit coupling, and its ions at that structure, its Hartree–Fock orbitals and its dipole in small fields, in PySCF (17 atoms): 335 s on 8 vCPUs (AMD EPYC).", "ωB97X-D3(BJ) single points of a neutral and its cation, with the neutral's Hartree–Fock orbitals and G0W0 levels, in PySCF (17 atoms): 70 s on 4 vCPUs (AMD EPYC)."]}